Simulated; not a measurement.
{"formula": "SiO2", "space_group": "P4_32_12", "property": "second-order optical susceptibility", "method": {"name": "the symmetry of the structure as r²SCAN relaxed it, within 0.03 Å", "program": "dft", "known_error": "It is exact for that structure, but the relaxation can lose a weak distortion, and can't find one that the starting structure's symmetry forbids."}, "notes": ["It is zero at low frequency, since the point group allows only d₁₄ = −d₂₅, which Kleinman's symmetry forbids there. At higher frequencies d₁₄ needn't be zero.", "The remaining notes are on the crystal's structure and ground state.", "A real form can lie above another if it is made at high pressure or temperature. DFT can also misrank two forms, as r²SCAN puts rutile above anatase, and hcp Co above bcc.", "The gap in r²SCAN is typically 20 to 30% too narrow, by our tests."], "caution": "The crystal's structure or ground state is in some doubt; see the notes after the results.", "structure": {"cell": {"a": 7.527, "c": 8.645}, "sites": [["Si", "4a", 0.085, 0.085, 0], ["Si", "8b", 0.1194, 0.6749, 0.999], ["O", "8b", 0.0576, 0.3753, 0.404], ["O", "8b", 0.1191, 0.8836, 0.4521], ["O", "8b", 0.1359, 0.2057, 0.1469]], "relaxed_in": "r²SCAN", "starting_structure": "a measured one from the Crystallography Open Database"}, "values": {"powder_d_pm_per_V": 0.0, "largest_d_with_pump_and_harmonic_polarised_alike_pm_per_V": 0.0}, "ground_state": {"method": "r²SCAN", "program": "dft", "energy_above_hull_meV_per_atom": 11, "magnetic_order": "none"}, "notes_on_the_results": {"notes": ["The remaining notes are on the crystal's structure and ground state.", "In a separate calculation of its elastic constants at 0 K, a strain lowered the structure's energy, so it came out mechanically unstable. These values are for it undistorted.", "The crystal lies 11 meV per atom above another structure of this formula, a measured one (COD 9005017) in space group P3_221."]}}